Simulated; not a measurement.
{"formula": "Y2AgAuS4", "space_group": "P-6m2", "property": "surface energy and band edges", "of": {"face": "(1 1 -2 0)", "termination": "Y2AgAuS4, with Y2AgAuS4 at 2.02 Å beneath it as cut"}, "method": {"name": "r²SCAN+rVV10 on a slab, with HSE06 for the band edges that are marked so", "program": "dft", "known_error": "In our tests on ten faces, ionisation energies were on average 0.4 eV off in HSE06 and 0.8 in r²SCAN, and up to 1.1 and 1.7 too low (MgO), and seven faces' affinities 0.3 and 0.4 eV off on average, and up to 0.9 and 1.2; the surface energy is untested."}, "notes": ["The band edges are the crystal's own, and leave out the face's states in the gap.", "The cut breaks 7.7 Y–S (2.73 Å) bonds per nm², for the two new faces together.", "The slab is bare and stoichiometric. A learned potential (PET-OMat) chose its cut and starting positions, from which r²SCAN+rVV10 relaxed it, with its middle held. A reconstruction may have been missed.", "The remaining notes are on the crystal's structure and ground state.", "r²SCAN+rVV10 puts Cu's and Ag's filled d levels too high, so such a compound's gap is typically 0.6 to 1.1 eV too narrow, and can close.", "With spin–orbit coupling a gap in r²SCAN+rVV10 is usually too narrow, so it needn't be nearer the real one than the gap without."], "values": {"surface_energy_J_per_m2": 0.72, "ionisation_energy_eV": 5.51, "electron_affinity_eV": 3.4, "ionisation_energy_hse06_eV": 5.91, "electron_affinity_hse06_eV": 3.1, "gap_at_face_eV": 1.93, "filled_surface_states_above_valence_top_eV": 0.18, "tensile_surface_stress_averaged_over_directions_N_per_m": 0.5, "outer_atoms_move_out_from_slab_middle_A": {"Ag": -0.41, "Y": -0.29, "S": 0.0, "Au": -0.3}}, "structure": {"cell": {"a": 4.046, "c": 14.884}, "sites": [["Ag", "1a", 0, 0, 0], ["Y", "2h", "1/3", "2/3", 0.2523], ["Au", "1f", "2/3", "1/3", 0.5], ["S", "2g", 0, 0, 0.157], ["S", "2i", "2/3", "1/3", 0.3469]], "relaxed_in": "r²SCAN+rVV10", "starting_structure": "a calculated one from the Open Quantum Materials Database", "slab": {"atoms": 72, "thickness_A": 18.2, "surface_cell": {"a": 7.01, "b": 14.88, "gamma": 90.0}}}, "ground_state": {"method": "r²SCAN+rVV10", "program": "dft", "energy_above_hull_meV_per_atom": 85, "magnetic_order": "none"}, "notes_on_the_results": {"notes": ["The values leave out spin–orbit coupling, which takes the crystal's gap from 2.11 to 1.97 eV, and can move both band edges."]}, "run_times": {"this_property": ["The learned potential PET-OMat, first guess at the structure, which DFT may not use (8 atoms): 8 s on 4 vCPUs (AMD EPYC).", "The learned potential PET-OMat, screening and relaxations of candidate slabs, 3 runs (at most 128 atoms): from 85 s (1 face) to 9.8 min (13 faces) on 16 vCPUs (AMD EPYC), summing to 13 min.", "r²SCAN+rVV10 relaxation in a fixed cell, 6 runs (cell with vacuum): from 10 s (16 atoms, 12 k-points, 5 steps) to 45 s (72 atoms, 6 k-points, 7 steps) on 16 vCPUs (AMD EPYC), summing to 2.8 min.", "r²SCAN+rVV10 single point, 7 runs: from 9 s (8 atoms, 72 k-points) to 34 s (24 atoms, 10 k-points, cell with vacuum) on 4 vCPUs (AMD EPYC), summing to 2.0 min.", "r²SCAN+rVV10 single point, 5 runs (cell with vacuum): from 11 s (32 atoms, 15 k-points) to 25 s (40 atoms, 10 k-points) on 16 vCPUs (AMD EPYC), summing to 92 s.", "r²SCAN+rVV10 single point with band energies, 3 runs (cell with vacuum): from 31 s (32 atoms, 15 k-points, bands at 26 k-points) to 2.3 min (72 atoms, 6 k-points, bands at 14 k-points) on 16 vCPUs (AMD EPYC), summing to 3.5 min.", "r²SCAN+rVV10 single point with band energies, 2 runs (8 atoms, bands at 1 k-point): 5 s (50 k-points) and 6 s (72 k-points) on 4 vCPUs (AMD EPYC).", "HSE06 single point with band energies (8 atoms, 72 k-points, bands at 1 k-point): 24 s on 16 vCPUs (AMD EPYC).", "HSE06 single point, 2 runs (cell with vacuum): 17 s (16 atoms, 6 k-points) and 69 s (48 atoms, 2 k-points) on 16 vCPUs (AMD EPYC).", "Together these used 6.1 vCPU-hours.", "These runs were for 3 cuts of its faces together."]}}